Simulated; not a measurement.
{"formula": "TiRhPt2", "space_group": "P4/mmm", "property": "orbital make-up of the electronic states", "method": {"name": "r²SCAN, with Löwdin's projections of the states", "program": "our DFT code", "known_error": "In our tests on 61 crystals, our DFT code and VASP agreed within 0.05 eV on a centre and 1 point on a share nine times in ten, but another choice of orbitals often changes a share by 10 to 60% of itself, and typically moves a centre by 0.1 eV, or by 0.3 for an early metal's d and 0.7 for a metal's p."}, "notes": ["Our DFT code projects the states on free atoms' orbitals, made orthogonal by Löwdin's method, and our own script averages over energy, so counts and shares are approximate.", "A shell's centre is the mean energy of the middle 80% of its filled states, over all its element's atoms, and its marks are the means around their 10% and 90% points. Its count includes its share of the bonds, so a formally empty shell has one too.", "Energies are from the Fermi level, and states are counted down to −12 eV, or −17 for Ti 3d. A shell may have gaps between its marks, so its centre is a mean and needn't be a level. Weight in a distant band can pull a mark far out, and the centre too.", "Densities of states are of both spins, and are converged to about 5%, except beside narrow peaks and in dips. Those at the Fermi level are averaged over about 0.1 eV, so beside a steep edge they take in its tail.", "The rest of the states lies in shells that aren't named, such as most elements' outer s, or in no orbital, as between the atoms. Most metals' empty p shells aren't projected on, so their neighbours' counts and shares take in part of that weight.", "These states are calculated without spin–orbit coupling, which would split Pt 5d."], "structure": {"cell": {"a": 3.857, "c": 3.932}, "sites": [["Ti", "1a", 0, 0, 0], ["Rh", "1c", 0.5, 0.5, 0], ["Pt", "2e", 0, 0.5, 0.5]], "relaxed_in": "r²SCAN", "starting_structure": "a calculated one from the Alexandria database"}, "values": {"filled_shells": {"Ti 3d": {"electrons_per_atom": 2.7, "centre_eV": -2.93, "lower_mark_eV": -5.9, "upper_mark_eV": -0.8}, "Rh 4d": {"electrons_per_atom": 8.3, "centre_eV": -2.83, "lower_mark_eV": -5.6, "upper_mark_eV": -0.9}, "Pt 5d": {"electrons_per_atom": 8.9, "centre_eV": -4.04, "lower_mark_eV": -6.1, "upper_mark_eV": -1.5}}, "states_at_the_fermi_level_per_eV_per_atom": 0.65, "mean_states_per_eV_per_atom_in_ranges_from_the_fermi_level": {"−1.5 to 0 eV": 0.78, "−0.3 to 0 eV": 0.6, "0 to 0.3 eV": 0.55, "0 to 1.5 eV": 0.98}, "shares_at_the_fermi_level_percent": {"Pt 5d": 50, "Rh 4d": 39, "Ti 3d": 7, "the rest": 4}, "states_at_the_fermi_level_per_eV_per_atom_of_its_element": {"Ti 3d": 0.19, "Rh 4d": 0.99, "Pt 5d": 0.64}}, "ground_state": {"method": "r²SCAN", "program": "our DFT code", "energy_above_hull_meV_per_atom": 0, "magnetic_order": "none"}, "notes_on_the_results": {"notes": ["Within 1.5 eV of the Fermi level the density of states, per eV and atom and averaged over about 0.1 eV, is highest (2.19) at +1.10 eV. Within 1.5 eV of the Fermi level it is lowest (0.21) at +0.55 eV."]}, "run_times": {"this_property": ["Our DFT code, r²SCAN single point with density of states (4 atoms, 9×9×9 k-mesh, 17×17×17 k-mesh for the density of states): 20 s on 4 vCPUs (AMD EPYC)."]}}